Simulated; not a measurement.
{"formula": "BaSb2O6", "space_group": "P-31m", "property": "Bader charges", "method": {"name": "r²SCAN, with Bader's analysis of the density", "program": "our DFT code", "known_error": "In our tests on over 100 crystals, our DFT code's and VASP's mean charges of an element differed by 0.01 e in the median, and by about 0.3 e at most, in perchlorates, where our DFT code's match a calculation with all the electrons."}, "notes": ["A Bader charge is not an oxidation state: in a salt it's usually smaller, and in an alloy it also counts how the atoms share the space.", "Our own script averages the atoms' charges, and gives any maximum of the density on a bond between two like atoms of a non-metal or metalloid to those atoms.", "The values leave out spin–orbit coupling.", "The remaining notes are on the crystal's structure and ground state.", "The gap in r²SCAN is typically 20 to 30% too narrow, by our tests."], "caution": "The crystal's structure or ground state is in some doubt; see the notes after the results.", "values": {"mean_charges_e": {"Ba": 1.72, "Sb": 3.04, "O": -1.3}, "mean_basin_volumes_Å3": {"Ba": 26.2, "Sb": 9.2, "O": 16.2}}, "structure": {"cell": {"a": 5.323, "c": 5.807}, "sites": [["Ba", "1a", 0, 0, 0], ["Sb", "2d", "1/3", "2/3", 0.5], ["O", "6k", 0.3851, 0, 0.6928]], "relaxed_in": "r²SCAN", "starting_structure": "a measured one from the Crystallography Open Database"}, "ground_state": {"method": "r²SCAN", "program": "our DFT code", "energy_above_hull_meV_per_atom": 0, "magnetic_order": "none"}, "notes_on_the_results": {"notes": ["The remaining notes are on the crystal's structure and ground state.", "Learned potentials relaxed some other structures of this formula and put them higher, and DFT didn't calculate them, so one may still be lower."]}, "run_times": {"this_property": ["Our DFT code, r²SCAN single point with Bader charges (9 atoms, 7×7×7 k-mesh): 10 s on 4 vCPUs (AMD EPYC)."]}}